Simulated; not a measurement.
{"formula": "BaOsF6", "space_group": "R-3", "property": "band gap and magnetic moments under pressure", "method": {"name": "r²SCAN, from cells of slightly less and more volume with the shape and atoms relaxed, at 0 K", "program": "dft", "known_error": "In our tests of r²SCAN on nine mostly stiff crystals without moments, the gap's dE/d ln V was on average 1.0 eV from the measured one and its dE/dP 7 meV per GPa, though a soft crystal's error per GPa can be many times that, and those tests say nothing of a magnet's slopes."}, "notes": ["The slopes leave out spin–orbit coupling, which can change them.", "The remaining notes are on the crystal's structure and ground state.", "With spin–orbit coupling a gap in r²SCAN is usually too narrow, so it needn't be nearer the real one than the gap without.", "The magnetic orders were compared without spin–orbit coupling, which is strong on Os, and can change which is lowest.", "r²SCAN can choose the wrong magnetic order, or give one to a crystal that really has none."], "caution": "Some of these results are doubtful; see the notes after them.", "structure": {"cell": {"a": 7.445, "c": 7.173}, "sites": [["Ba", "3a", 0, 0, 0], ["Os", "3b", 0, 0, 0.5], ["F", "18f", 0.0706, 0.2363, 0.6621]], "relaxed_in": "r²SCAN", "starting_structure": "a calculated one from the Open Quantum Materials Database"}, "values": {"gap_slope_with_pressure_meV_per_GPa": -3.8, "gap_slope_with_log_volume_eV": 0.16, "least_direct_gap_slope_with_log_volume_eV": 0.19, "log_moment_slope_with_log_volume": 0.02, "hydrostatic_bulk_modulus_GPa": 41.4}, "ground_state": {"method": "r²SCAN", "program": "dft", "energy_above_hull_meV_per_atom": 0, "band_gap_eV": 0.65, "band_gap_with_spin_orbit_eV": 0.39, "magnetic_order": "ferromagnetic", "kind_of_order_is_decided_in_this_method": false}, "notes_on_the_results": {"notes": ["With 2% less and more volume (steps of 0.02 in ln V), and the shape and atoms relaxed, in the same magnetic order, the pressure changes by +0.88 and −0.77 GPa, which is a bulk modulus of 41.4 GPa. Each 1% of volume changes a by 0.37% and c by 0.26%.", "The r²SCAN gap changes by −7 meV when squeezed and by −1 meV when stretched, so dE/d ln V is 0.16 eV and dE/dP is −3.8 meV per GPa. The two sides differ, so that slope is rough.", "The least direct gap changes by −4 meV when squeezed and by +4 meV when stretched, so its dE/d ln V is 0.19 eV and its dE/dP is −4.7 meV per GPa.", "The integral of the spin density's size, which is 0.26 μB per atom, changes by −0.04% when squeezed and by +0.04% when stretched, so d ln m/d ln V is 0.02. The net moment doesn't change.", "Its elastic constants didn't settle whether the structure is mechanically stable, and these results are for it with its symmetry kept.", "A slope of under 1 eV in the volume is within the method's error, so even its sign is unsure.", "The remaining notes are on the crystal's structure and ground state.", "The magnetic order is undecided, since the lowest states are too close to rank with confidence.", "Without a U, the gap in r²SCAN of a compound with moments on an open d shell can be several times too narrow.", "By the formula's charges, its Os has four 5d electrons, and in an octahedron spin–orbit coupling usually leaves such an ion with no moment (J = 0). So the real crystal may well have no moments on Os, and no order of them. In our tests K₂OsBr₆ and Ba₂YIrO₆ kept their moments even with the coupling, though both are really non-magnetic (Warzanowski et al., doi:10.1103/PhysRevB.108.125120, 2023; and Hammerath et al., arXiv:1707.06027, 2017)."]}, "run_times": {"this_property": ["r²SCAN relaxation in a fixed cell, 5 runs (8 atoms, 325 k-points, spin-polarised): from 8 s (1 step) to 13 s (4 steps) on 16 vCPUs (AMD EPYC), summing to 48 s.", "r²SCAN single point with band energies, 3 runs (8 atoms, 325 k-points, bands at 35 k-points, spin-polarised): 16 to 17 s each on 4 vCPUs (AMD EPYC), summing to 50 s.", "Together these used 16 vCPU-minutes."]}}